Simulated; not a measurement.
{"formula": "LaY7O12", "space_group": "C2/c", "property": "point defect", "of": {"defect": "La on Y's site", "site": ["Y", "8f", 0.2194, 0.2513, 0.721]}, "method": {"name": "HSE06 supercell at one k-point, with the atoms held where r²SCAN left them after a search in PBEsol, and corrected for its size", "program": "VASP 6.6.1, with our DFT code for the band gap and the permittivities, and pydefect 0.10.1 for the correction", "known_error": "This sort of defect wasn't checked systematically, but donors' levels deeper than 0.1 eV were 0.3 eV from measured ones on average, and anion vacancies' 0.5 eV."}, "notes": ["An electron that might trap itself beside it wasn't sought.", "The remaining notes are on the crystal's structure and ground state.", "The gap in r²SCAN is typically 20 to 30% too narrow, by our tests."], "caution": "Some of these results are doubtful; see the notes after them.", "values": {"stable_charges": null, "transition_levels": null}, "structure": {"cell": {"a": 15.083, "b": 10.706, "c": 10.697, "beta": 134.75}, "sites": [["La", "4a", 0, 0, 0], ["Y", "4b", 0, 0.5, 0], ["Y", "4e", 0, 0.2235, 0.25], ["Y", "4e", 0, 0.7151, 0.25], ["Y", "8f", 0.2194, 0.2513, 0.721], ["Y", "8f", 0.2463, 0.4982, 0.5269], ["O", "8f", 0.0967, 0.3718, 0.4577], ["O", "8f", 0.1067, 0.1333, 0.7555], ["O", "8f", 0.1278, 0.3584, 0.0296], ["O", "8f", 0.1333, 0.1453, 0.2381], ["O", "8f", 0.1407, 0.404, 0.7699], ["O", "8f", 0.1463, 0.107, 0.5146]], "relaxed_in": "r²SCAN", "starting_structure": "an ordered model of a disordered alloy, made by putting other elements into a structure from the Materials Project or the Crystallography Open Database and relaxing it with the learned potential PET-OMat"}, "ground_state": {"method": "r²SCAN", "program": "our DFT code", "energy_above_hull_meV_per_atom": 13, "magnetic_order": "none"}, "notes_on_the_results": {"notes": ["Charges from +2 to −2 were calculated, in a supercell of 80 atoms whose images lie 10.7 Å apart. There, at one mean-value k-point, away from Γ, VASP relaxed 17 defect structures with PBEsol, and then, with r²SCAN, the best at each charge that the defect held. A relaxation stops, often at its first step in the second functional, once it is predicted to gain under 4 meV more in the first or 8 meV in the second, and that gain is counted. One that runs out of steps may have up to 50 meV left. The size correction (after Kumagai and Oba) uses a static permittivity of 13.7 to 13.8 by axis. Of three sites it is on the one that is lowest at a charge of 0, by 0.01 and 0.09 eV in PBEsol. Its other charges were started only there, and on another site its levels may differ. Of the five sites that Y has, only three were calculated.", "VASP then ran HSE06 on five of the defect's structures and on the perfect cell, with the atoms held. Those are the states that were stable in r²SCAN or might become so, and the hybrid hasn't tested any other charge. The valence-band top is the perfect cell's highest level, moved by r²SCAN's step from its k-point to the true top, and the gap of 5.6 eV is HSE06's by our DFT code.", "Its levels in HSE06 aren't settled, since the study in r²SCAN, with self-interaction taken out, traps a hole on it, and the hybrid binds it less than that study does, and by under 0.6 eV if at all, on a structure from that study.", "Counting from the valence-band top, the study from r²SCAN's energies, in the same gap, has (+1/0) at 0.63 eV; (0/−1) at 5.10 eV. That study's energy at a charge of +1 isn't plain r²SCAN's, whose self-interaction tends to spread a carrier. The trapped hole's energy is taken from its orbital, as calculated in the same structure without that carrier. Not all of that study's levels are settled.", "These further numbers aren't settled. By HSE06's own states, at +2, +1, 0, −1 and −2, the metastable (+1/0) lies 0.31 eV above the valence-band top, (+2/0) lies 0.36 eV above the valence-band top and (0/−1) lies 0.40 eV below the conduction-band bottom."]}, "run_times": {"this_property": ["Our DFT code, r²SCAN single point (40 atoms, 24 k-points): 9 s on 16 vCPUs (AMD EPYC).", "Our DFT code, HSE06 single point with band energies (40 atoms, 2×2×2 k-mesh, bands at 3 k-points): 4.6 min on 16 vCPUs (AMD EPYC).", "Our DFT code, r²SCAN single point with band energies (40 atoms, 32 k-points, bands at 4 k-points): 17 s on 16 vCPUs (AMD EPYC).", "Our DFT code, r²SCAN DFPT Γ-point phonons, permittivity and Born charges with their ground state (40 atoms, 24 k-points, further k-points of its own for the field's response): 3.0 min on 16 vCPUs (AMD EPYC).", "pydefect, finite-size charge corrections, 26 runs: 2 to 6 s each on 4 vCPUs, summing to 67 s.", "Its runs, timed or not, include those on the perfect crystal, and the semilocal search for the defect's structures."]}}